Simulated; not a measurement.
{"formula": "Pa2Ir6B", "space_group": "Fm-3m", "property": "optical response and colour of a metal", "method": {"name": "r²SCAN", "program": "dft", "known_error": "In our tests on 21 metals, its reflectance near 633 nm missed the measured one by 4 percentage points in the median, but by 19 to 28 in copper, TiN and AuAl₂, and in an earlier test by 38 in VN."}, "notes": ["The spectrum is that of independent particles, without local fields or spin–orbit coupling. The free electrons' damping isn't calculated, but taken as 0.1 eV. The transitions between bands are smeared by 0.1 eV, and their lifetimes, which would smooth peaks and dips, are left out.", "A reflectance is a flat surface's at normal incidence, and the colour is that of its mirror reflection in daylight. They and ε are means over polarisations. The film is free-standing and has that mean ε, and the sunlight is AM1.5G. The sphere is far smaller than the wavelength, and a value for a range is a mean over photon energy. The dip is the lowest clear local minimum from 390 to 750 nm, and its place is only rough.", "Correlation, which makes the electrons of a narrow f band heavier, is left out, so the real plasma energies are probably lower. r²SCAN misplaces the f levels of Pa, so the transitions from or to them are unreliable.", "The lowest plasmon is taken as the first energy at which ε₁ rises through zero with an ε₂ under 2, or under 5 if that zero is sharp. The strongest peak of energy loss can lie far higher. Over 8 eV ε₁ often grazes zero, so the plasmon can be many eV wide, and another zero could have counted. Its energy hasn't been tested against measurement.", "The remaining notes are on the crystal's structure and ground state.", "Few compounds of Pa have been made, so a missing competing phase is likelier than usual.", "DFT can miss strong correlation in the 5f bands of protactinium, so the real states at the Fermi level may be quite different."], "values": {"unscreened_plasma_energy_of_free_electrons_eV": 3.34, "lowest_plasmon_eV": 14.41, "interband_onset_eV": null, "reflectance_percent": {"450 nm": 49, "550 nm": 51, "633 nm": 52, "650 nm": 51}, "permittivity_at_633_nm": {"ε1": 14, "ε2": 24}, "dip_in_reflectance": {"wavelength_nm": 430, "reflectance_percent": 47}, "interband_ε2": {"0.5 eV": 20, "0.75 eV": 43, "1 eV": 46, "1.25 eV": 34, "1.5 eV": 23, "2 eV": 24, "3 eV": 19, "5 eV": 15}, "colour_CIELAB": {"L*": 77, "a*": 0, "b*": 2, "C*": 2}, "sunlight_absorbed_by_an_opaque_piece_percent": 46, "daylight_through_a_10_nm_film_percent": 19, "absorption_of_a_small_sphere_in_water_um2_per_um3": {"400 to 700 nm": 8.4, "700 to 1350 nm": 4.0}, "mean_interband_ε2_from_800_to_2500_nm": 36}, "structure": {"cell": {"a": 8.285}, "sites": [["Pa", "8c", 0.25, 0.25, 0.25], ["Ir", "24e", 0.2567, 0, 0], ["B", "4a", 0, 0, 0]], "relaxed_in": "r²SCAN", "starting_structure": "a calculated one, made by putting other elements into a structure from the Materials Project or the Crystallography Open Database and relaxing it with the learned potential PET-OMat"}, "ground_state": {"method": "r²SCAN", "program": "dft", "energy_above_hull_meV_per_atom": 0, "magnetic_order": "none"}, "notes_on_the_results": {"notes": ["The mean ε₁ first rises through zero at 0.42 eV, but with an ε₂ of 27 that is too damped to count as a plasmon. The lowest zero that is sharp, or has little loss, is the plasmon at 14.41 eV.", "Up to 8 eV, the mean ε₂ of the transitions between bands has local peaks of 47 at 0.9 eV and 29 at 3.8 eV. It is already over 1 at 0.3 eV, the lowest energy that is looked at, so no onset is given. A clear window, in which it stays under 1 just above the plasmon, is looked for only where the plasmon lies under 5 eV.", "The absorption of a small sphere of it in water has no strong, clear peak between 0.5 and 5 eV, but rises to 34 μm² per μm³ by 5 eV. The sphere's plasmon needs ε₁ near −3.5 and a small ε₂."]}, "run_times": {"this_property": ["r²SCAN single point with independent-particle optics (9 atoms, 432 k-points, 164 bands, k·p interpolation between the k-points): 93 s on 4 vCPUs (Intel Xeon)."]}}